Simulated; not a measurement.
{"formula": "RbTaTeO6", "space_group": "P-31c", "property": "electric field gradients and quadrupole couplings", "method": {"name": "r²SCAN", "program": "dft", "known_error": "In our tests on 74 crystals, 83 quadrupole couplings of various elements lay typically 10% from the measured ones, and within 25% four times in five, though small ones can be far off."}, "notes": ["The gradients are for atoms at rest. Vzz is the tensor's principal value of largest size. A coupling is the size of eQVzz/h, for the isotope's tabulated quadrupole moment Q (Stone, IAEA, INDC(NDS)-0833, 2021).", "Spin–orbit coupling is left out, which can move the gradients at and beside Ta and Te. In our tests it moved some heavy elements' by next to nothing, and Bi's in Bi₂Se₃ by over half.", "The remaining notes are on the crystal's structure and ground state.", "The gap in r²SCAN is typically 20 to 30% too narrow, by our tests."], "values": {"sites": {"Rb": {"Vzz_1e21_V_per_m2": -4.35, "asymmetry": 0.0, "Vzz_axis": "along c", "isotope": "87Rb", "quadrupole_coupling_size_MHz": 14.0, "highest_NQR_line_MHz": 7.02}, "Ta": {"Vzz_1e21_V_per_m2": 11.9, "asymmetry": 0.0, "isotope": "181Ta", "quadrupole_coupling_size_MHz": 913, "highest_NQR_line_MHz": 196}, "Te": {"Vzz_1e21_V_per_m2": -0.079, "asymmetry": 0.0}, "O": {"Vzz_1e21_V_per_m2": 9.33, "asymmetry": 0.15, "isotope": "17O", "quadrupole_coupling_size_MHz": 5.78, "highest_NQR_line_MHz": 1.73}}}, "structure": {"cell": {"a": 5.308, "c": 12.531}, "sites": [["Rb", "2b", 0, 0, 0], ["Ta", "2c", "1/3", "2/3", 0.25], ["Te", "2d", "2/3", "1/3", 0.25], ["O", "12i", 0.0087, 0.3978, 0.6626]], "relaxed_in": "r²SCAN", "starting_structure": "a calculated one from the Alexandria database"}, "ground_state": {"method": "r²SCAN", "program": "dft", "energy_above_hull_meV_per_atom": 87, "magnetic_order": "none"}, "notes_on_the_results": {"notes": ["The remaining notes are on the crystal's structure and ground state.", "The crystal lies 87 meV per atom above another structure of this formula, one built by analogy with a form of RbTaWO₆, in space group Imma."]}, "run_times": {"this_property": ["r²SCAN single point with electric field gradients (18 atoms, 147 k-points): 14 s on 4 vCPUs (Intel Xeon)."]}}